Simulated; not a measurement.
{"formula": "CuFe2(AsO4)2(OH)2", "space_group": "P-1", "property": "magnetocrystalline anisotropy and orbital moments", "method": {"name": "r²SCAN with spin–orbit coupling, in the projected form, by second variation", "program": "dft", "known_error": "Our tests hardly cover such a crystal, and so don't give its error. r²SCAN has no unique form for spins that can tilt. On 60 random magnets with small cells, in the DFT code but with older PAW data and coarser k-meshes, the spin–orbit part in its multicollinear form, which we trust less, differed from the projected form's by a median of 21%, and had the other sign for 6. In the projected form, second variation came within 10% of self-consistent runs for 56 of the 58 of those that had both."}, "notes": ["These values belong to the calculated collinear order, which may well not be the real one, and another order would have others.", "The anisotropy is for 0 K, and includes the dipolar energy. We haven't tested the orbital moments against measurements.", "An element's sites are numbered as they come in the structure.", "The remaining notes are on the crystal's structure and ground state.", "In our tests on ten oxides and oxychlorides of divalent Cu, the gap in r²SCAN with a U missed measured ones by 0.4 eV on average, and was from 1.0 too narrow to 0.4 too wide.", "r²SCAN+U can choose the wrong magnetic order, or give one to a crystal that really has none.", "Where Cu is beyond divalent, the gap and the moments can be false: r²SCAN with a U gave both to LaCuO₃, whose films are paramagnetic metals (Wang et al., arXiv:2504.07369, 2025)."], "caution": "Some of these results are doubtful; see the notes after them.", "values": {"anisotropy_constant_MJ_per_m3": 0.11, "anisotropy_energy_meV_per_magnetic_atom": 0.042, "easy_axis": "[0.51 1 0.04]", "hard_axis": "[1 0 0.64]", "direction_is_clear_of_the_known_error": false, "orbital_moments_μB": {"spins along [0.51 1 0.04]": {"Cu": 0.026, "Fe": 0.015}, "spins along [−0.94 0.73 1]": {"Cu": 0.033, "Fe": 0.014}}}, "structure": {"cell": {"a": 5.134, "b": 5.291, "c": 7.56, "alpha": 102.61, "beta": 104.19, "gamma": 102.41}, "sites": [["Cu", "1a", 0, 0, 0], ["Fe", "2i", 0.2261, 0.5926, 0.224], ["H", "2i", 0.267, 0.3398, 0.8747], ["As", "2i", 0.3182, 0.7925, 0.6908], ["O", "2i", 0.0315, 0.7607, 0.7713], ["O", "2i", 0.123, 0.3343, 0.9382], ["O", "2i", 0.2088, 0.7897, 0.4629], ["O", "2i", 0.4396, 0.5264, 0.7138], ["O", "2i", 0.4429, 0.9143, 0.1709]], "relaxed_in": "r²SCAN+U (U = 3 eV on Cu and 2.5 eV on Fe)", "starting_structure": "a measured one from the Crystallography Open Database"}, "ground_state": {"method": "r²SCAN+U", "program": "dft", "energy_above_hull_meV_per_atom": 0, "magnetic_order": "antiferromagnetic"}, "notes_on_the_results": {"notes": ["In the calculated order, spins are parallel out to 3.03 Å, and opposed in all of the Cu–Fe pairs at 3.25 Å and in all of the Fe–Fe pairs at 3.40 Å. The real crystal's pattern can be another.", "These values may be far off, even in sign, since it is an insulator whose Cu has 5 of one spin's d orbitals, and 4 of the other's, over 80% full.", "Spin–orbit coupling is added to the collinear state by second variation. In r²SCAN the spin moments within atomic spheres are Cu ±0.70, Fe ±3.87, O1 ±0.12, O3 ±0.11, O4 ±0.10, O5 ±0.09 μB. This calculation leaves out the U, so its moments and gap differ from the ground state's. The magnetic atoms are taken to be those of Cu and Fe. Without spin–orbit coupling, and on a rough k-mesh, the gap is about 1.8 eV.", "The easiest direction comes out as [0.51 1 0.04]. Spins along [−0.94 0.73 1] cost 0.042 meV per magnetic atom more, and along [1 0 0.64], the hardest, 0.098. The barrier between the first two is K = 0.109 MJ/m³. K is less than semilocal functionals usually miss by in an insulator, so which direction is easier isn't settled.", "In meV per magnetic atom, the energy along [−0.94 0.73 1] less that along [0.51 1 0.04] is made of +0.042 from spin–orbit coupling in second variation and +0.001 from the dipolar fields between the atoms (without a sample's shape). Half the change in each element's spin–orbit energy is Cu +0.000, Fe +0.037, H +0.000, As +0.002, O +0.002. That splits what two elements cause together equally between them, and would add up to the first part if second order were exact.", "Orbital moments are means over a site's atoms, projected on orthogonalised (Löwdin) atomic orbitals, in second variation, and positive where parallel to the atom's spin.", "The dipolar part is summed over the spin density of the run without spin–orbit coupling. It leaves out each atom's field on itself, taking an atom to be all the points that lie nearest to it. With touching spheres as the atoms, it would be +0.002 meV per magnetic atom, in place of +0.001.", "In its projected form, r²SCAN sees the spin density only along the direction that is being tested, so a tilt of the spins away from that direction has no exchange field.", "The finest k-mesh has 240 points, with a smearing of 0.05 eV. The directions are compared by their free energies at that smearing. The PAW data and the cutoff, of 594 eV, are the defaults of the DFT code.", "The remaining notes are on the crystal's structure and ground state.", "Learned potentials relaxed some other structures of this formula and put them higher, and DFT didn't calculate them, so one may still be lower."]}, "run_times": {"this_property": ["r²SCAN single point (34 atoms, 30 k-points, spin-polarised): 14 s on 8 vCPUs (Intel Xeon).", "NumPy and SciPy, dipolar sum over the spin density: 12 s on 8 vCPUs (Intel Xeon).", "r²SCAN single point with force-theorem magnetic anisotropy, continued from the converged state, 2 runs (34 atoms, 30 k-points, spin-polarised): 67 s and 3.8 min (240-point k-mesh for the non-self-consistent bands) on 8 vCPUs (Intel Xeon).", "Together these used 42 vCPU-minutes."]}}